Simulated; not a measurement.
{"series": "Knocking Cu, kicked with any ligands of its own, off bare Cu(111), along the normal, after a modification (12 in the cell, or 18.2 per nm²)", "what_changes": "the modifier, and with it the site", "about": "These values are gathered from the members' own records, and the series may have further members that aren't given here. A pair of members is compared in the methods that have both. The methods disagree on it if two put it in opposite orders, each by more than any stated margin, and it's otherwise too close to tell if one is within that margin. Signs are counted likewise. A percentage is null where the mean size is within the margin. Agreement between methods doesn't show that they're right.", "quantities": [{"quantity": "the frozen removal energy, in eV", "methods_and_checks": ["In VASP, on few k-points. The energy to take the kicked atoms far away with every atom frozen, theirs and the slab's, as single points on the r²SCAN structure. The slab and the free atoms are each neutral, and each the lowest that a few starting spins led to. The other methods start from r²SCAN's electronic states, and only rVV10 has long-range dispersion. Nothing relaxes, so it's more than a desorption energy. It can't be measured."], "members": [{"member": "added Br: Cu from atom 38, with 5 bonds to Br and Cu", "note": "Its own record lists doubts.", "r²SCAN": 5.04, "r²SCAN+rVV10": 5.23, "PBEsol": 5.09, "RPBE": 3.81}, {"member": "added Cl: Cu from atom 55, with 5 bonds to Cl and Cu", "note": "Its own record lists doubts.", "r²SCAN": 4.76, "r²SCAN+rVV10": 4.97, "PBEsol": 4.77, "RPBE": 3.47}, {"member": "added H: Cu from atom 48, with 12 bonds to Cu and H", "r²SCAN": 5.32, "r²SCAN+rVV10": 5.58, "PBEsol": 5.56, "RPBE": 4.03}, {"member": "added O: Cu from atom 58, with 8 bonds to Cu and O", "note": "Its own record lists doubts.", "r²SCAN": 5.1, "r²SCAN+rVV10": 5.32, "PBEsol": 5.06, "RPBE": 3.7}], "agreement": {"margin": 0.1, "all methods": {"on_each_member's_sign": {"agree": 4, "disagree": 0}, "on_each_pair's_order": {"agree": 5, "disagree": 0, "too_close_to_tell": 1}}, "r²SCAN+rVV10 against r²SCAN": {"on_each_member's_sign": {"agree": 4, "disagree": 0}, "on_each_pair's_order": {"agree": 5, "disagree": 0, "too_close_to_tell": 1}, "mean_difference": 0.22, "mean_absolute_difference_as_percent_of_the_mean_size": 4.4, "mean_absolute_difference_in_changes_between_members_as_percent_of_their_mean_size": 12.6}, "PBEsol against r²SCAN": {"on_each_member's_sign": {"agree": 4, "disagree": 0}, "on_each_pair's_order": {"agree": 5, "disagree": 0, "too_close_to_tell": 1}, "mean_difference": 0.065, "mean_absolute_difference_as_percent_of_the_mean_size": 1.7, "mean_absolute_difference_in_changes_between_members_as_percent_of_their_mean_size": 50.6}, "RPBE against r²SCAN": {"on_each_member's_sign": {"agree": 4, "disagree": 0}, "on_each_pair's_order": {"agree": 5, "disagree": 0, "too_close_to_tell": 1}, "mean_difference": -1.3, "mean_absolute_difference_as_percent_of_the_mean_size": 25.8, "mean_absolute_difference_in_changes_between_members_as_percent_of_their_mean_size": 29.3}}}]}